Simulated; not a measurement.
{"formula": "Ag2ScGaSe4", "space_group": "I-4", "property": "refractive index and optical absorption", "method": {"name": "r²SCAN+rVV10 by independent particles, moved to HSE06's gap, without excitons, local fields, phonons or spin–orbit coupling", "program": "dft", "known_error": "In our tests on 54 crystals with direct gaps over 1.2 eV, it missed the refractive index measured below the gap by 3% on average, while Abbe numbers were about a quarter too high, and absorption near the edge was often only half the measured."}, "notes": ["The onsets share the error of HSE06's gap. In our tests on 80 compounds of Cu or Ag, HSE06 missed the measured gap by 0.35 eV on average, and was usually too narrow.", "The remaining notes are on the crystal's structure and ground state.", "r²SCAN+rVV10 puts Cu's and Ag's filled d levels too high, so such a compound's gap is typically 0.6 to 1.1 eV too narrow, and can close."], "values": {"refractive_index_at_long_wavelengths": 2.57, "electronic_permittivity": 6.61, "refractive_index_at_589_nm": 2.84, "refractive_index_at_589_nm_by_polarisation": {"across c": 2.83, "along c": 2.85}, "birefringence_at_long_wavelengths": 0.008, "birefringence_at_589_nm": 0.018, "abbe_number": null, "onset_of_direct_absorption_at_1_per_μm_eV": 2.58, "onset_above_band_gap_eV": 0.12, "onset_of_direct_absorption_at_10_per_μm_eV": 2.89, "direct_absorption_at_589_nm_per_μm": 0, "efficiency_of_an_ideal_solar_cell_0.5_μm_thick_by_direct_absorption_percent": 10.3}, "structure": {"cell": {"a": 5.967, "c": 11.615}, "sites": [["Ag", "2a", 0, 0, 0], ["Ag", "2c", 0, 0.5, 0.25], ["Sc", "2b", 0, 0, 0.5], ["Ga", "2d", 0, 0.5, 0.75], ["Se", "8g", 0.2278, 0.263, 0.63]], "relaxed_in": "r²SCAN+rVV10", "starting_structure": "a calculated one from the Alexandria database"}, "ground_state": {"method": "r²SCAN+rVV10", "program": "dft", "energy_above_hull_meV_per_atom": 101, "magnetic_order": "none"}, "notes_on_the_results": {"notes": ["Every transition is moved up by 0.63 eV, which makes the least direct gap 2.52 eV, as in HSE06. The band gap in HSE06 is 2.46 eV, and without phonons nothing is absorbed between the two.", "The transition across r²SCAN+rVV10's least direct gap, at Γ, is allowed: its Kane energy 2|p|²/m is 1.55 eV, as a mean over polarisations (0.00 across c and 4.7 along c).", "Some polarisation reaches 1 per μm at 2.53 eV, and at 2.75 eV all of them do, a spread of 0.22 eV. By axis, it is first reached at 2.75 eV across c and 2.53 eV along c.", "Up to 10 eV, the mean ε₂, smoothed by 0.1 eV, has peaks of 10 at 4.1 eV and 6.4 at 6.6 eV.", "The mean index rises by 0.3461 from 656 to 486 nm, for an Abbe number of 5.3, which doesn't count, since the crystal absorbs at or near those wavelengths.", "Sunlight (AM1.5G) offers 6.8 mA/cm² above the band gap of 2.46 eV, of which a film 500 nm thick on a mirror, with no reflection at its front, absorbs 5.2 by direct transitions. With only the radiative loss of a perfect absorber with that gap, a film's efficiency would be 10.3%."]}, "run_times": {"this_property": ["HSE06 single point with band energies (8 atoms, 4×4×4 k-mesh, bands at 2 k-points): 31 s on 16 vCPUs (AMD EPYC).", "r²SCAN+rVV10 single point with independent-particle optics (8 atoms, 75 k-points, 106 bands, k·p interpolation between the k-points): 39 s on 4 vCPUs (AMD EPYC).", "r²SCAN+rVV10 single point with independent-particle optics (8 atoms, 75 k-points, 1 k-point for the optics, 20 empty bands): 36 s on 4 vCPUs (AMD EPYC).", "Together these used 13 vCPU-minutes."]}}